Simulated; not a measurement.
{"formula": "Ca2LaZn", "space_group": "P4mm", "property": "orbital make-up of the electronic states", "method": {"name": "r²SCAN, with Löwdin's projections of the states", "program": "our DFT code", "known_error": "In our tests on 61 crystals, our DFT code and VASP agreed within 0.05 eV on a centre and 1 point on a share nine times in ten, but another choice of orbitals often changes a share by 10 to 60% of itself, and typically moves a centre by 0.1 eV, or by 0.3 for an early metal's d and 0.7 for a metal's p."}, "notes": ["Our DFT code projects the states on free atoms' orbitals, made orthogonal by Löwdin's method, and our own script averages over energy, so counts and shares are approximate.", "A shell's centre is the mean energy of the middle 80% of its filled states, over all its element's atoms, and its marks are the means around their 10% and 90% points. Its count includes its share of the bonds, so a formally empty shell has one too.", "In our tests against measurement (in arXiv:1505.05245 and arXiv:2007.11150), r²SCAN put the d states of Zn and Cd 1.6 to 3.2 eV too high.", "Energies are from the Fermi level, and states are counted down to −12 eV, or −17 for La 5d and Zn 3d. A shell may have gaps between its marks, so its centre is a mean and needn't be a level. Weight in a distant band can pull a mark far out, and the centre too.", "Densities of states are of both spins, and are converged to about 5%, except beside narrow peaks and in dips. Those at the Fermi level are averaged over about 0.1 eV, so beside a steep edge they take in its tail.", "The rest of the states lies in shells that aren't named, such as most elements' outer s, or in no orbital, as between the atoms. Most metals' empty p shells aren't projected on, so their neighbours' counts and shares take in part of that weight.", "The empty d shell of Ca is projected on for the shares, and not for the counts.", "The d shells of Ca and La are wide enough to take in part of the neighbours' states, so their weight in the filled states and at the Fermi level can be too high.", "The f shell of La is empty in the free atom, so its count is mixed in from other states, and its weight in the filled states and at the Fermi level depends much on the projection."], "caution": "The crystal's structure or ground state is in some doubt; see the notes after the results.", "structure": {"cell": {"a": 3.725, "c": 9.745}, "sites": [["Ca", "1a", 0, 0, 0], ["Ca", "1b", 0.5, 0.5, 0.3156], ["La", "1a", 0, 0, 0.6323], ["Zn", "1b", 0.5, 0.5, 0.8196]], "relaxed_in": "r²SCAN", "starting_structure": "a calculated one from the Alexandria database"}, "values": {"filled_shells": {"La 5d": {"electrons_per_atom": 2.8, "centre_eV": -1.1, "lower_mark_eV": -3.5, "upper_mark_eV": -0.2}, "La 4f": {"electrons_per_atom": 0.1, "centre_eV": -0.75, "lower_mark_eV": -3.1, "upper_mark_eV": -0.1}, "Zn 3d": {"electrons_per_atom": 10.0, "centre_eV": -7.13, "lower_mark_eV": -7.2, "upper_mark_eV": -7.1}}, "states_at_the_fermi_level_per_eV_per_atom": 0.62, "mean_states_per_eV_per_atom_in_ranges_from_the_fermi_level": {"−1.5 to 0 eV": 0.86, "−0.3 to 0 eV": 0.85, "0 to 0.3 eV": 0.64, "0 to 1.5 eV": 1.17}, "shares_at_the_fermi_level_percent": {"La 5d": 36, "Ca 3d": 31, "La 4f": 3, "the rest": 29}, "states_at_the_fermi_level_per_eV_per_atom_of_its_element": {"Ca 3d": 0.39, "La 5d": 0.9, "La 4f": 0.085, "Zn 3d": 0.008}}, "ground_state": {"method": "r²SCAN", "program": "our DFT code", "energy_above_hull_meV_per_atom": 31, "magnetic_order": "antiferromagnetic"}, "notes_on_the_results": {"notes": ["Within 1.5 eV of the Fermi level the density of states, per eV and atom and averaged over about 0.1 eV, is highest (2.09) at the upper end of that range. Within 1.5 eV of the Fermi level it is lowest (0.39) at −0.80 eV.", "The remaining notes are on the crystal's structure and ground state.", "Another structure of this formula, one from Alexandria in space group I4/mmm, lies 25 meV per atom below the crystal.", "DFT often gives a metal weak moments that the real one lacks, so this one's may not be real."]}, "run_times": {"this_property": ["Our DFT code, r²SCAN single point with density of states, 2 runs (8 atoms, 300 k-points, 1,296-point k-mesh for the density of states, spin-polarised): 2.2 to 3.6 min each on 16 vCPUs (Intel Xeon).", "Of these, the runs added for the analysis of the shells (methods run: r²SCAN) used 36 vCPU-minutes.", "Of these, the runs added for the analysis of the Fermi level (methods run: r²SCAN) used 58 vCPU-minutes.", "A calculation may also rest on runs that weren't added for it."]}}